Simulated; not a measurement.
{"material": "amorphous Sc₂Ti₂O₇ on 4H-SiC", "family": "amorphous insulators on GaN and silicon carbide", "design": {"channel": "4H-SiC", "host": "Ti", "guest": "Sc", "share": 0.5, "nitrogen": 0}, "what": "one periodic stack of amorphous Sc₂Ti₂O₇ and 4H-SiC(0001), with two interfaces", "formula": "Sc18Ti18C120H24O75Si120", "method": "Quenched from the melt with the learned potential PET-MAD, and partly relaxed in r²SCAN with the channel's inner planes held. The barriers use this stack's line-up, HSE06 edges for the channel, and dielectric-dependent PBE0 edges for the vibrating glass. The channel is two mirrored halves, whose backs are capped with hydrogen and face each other across a gap.", "check_against_measurements": {"summary": "Barriers for holes were compared with 18 photoemission values from three groups, mostly of simple oxides on GaN. A change of insulator within one group's values was 0.63 eV off, against 1.03 eV for predicting no change, but among the metal oxides alone it was hardly better than predicting no change. Barriers for electrons failed the same check (1.6 eV off, no better than no change), and oxynitrides, the interface's own dipole and the other properties are unchecked.", "properties": {"barrier for holes": {"bar": "missed, with an error in a change of 0.63 eV, where 0.5 was allowed and predicting no change gives 1.03", "least_change_taken_as_resolved": "0.65 eV"}}, "failed": {"barrier for electrons": "an error in a change of 1.63 eV, against a bar of 0.50 and 1.60 for predicting no change"}}, "known_limit": "Against 12 measured cases on GaN and SiC, ten of this method's conduction edges were within about 0.8 eV, as often high as low. MgO's was about 3 eV too low, and that of an oxide of Al and Ti 1.5 eV too high. So a change in the barrier for electrons between insulators was no better than predicting none.", "caveats": ["By our own rule, a cell is partly crystallised if its cations' strongest Bragg peak is over half a perfect crystal's. Glassy ones have 0.15 to 0.4 of it, and some lie between.", "The hybrid's gaps of these glasses can miss those of real films by about 2 eV either way. Silica's is 9.9 eV against a measured 8.9 (Afanas'ev and Stesmans, 2000), and MgO's barriers on GaN are 2.3 eV for holes and 0.1 for electrons, against a measured 1.2 and 2.8 (Supardan and colleagues, 2019)."], "quench_ps": 14.1, "partly_crystallised": false, "strongest_bragg_peak_of_the_cations": 0.304, "barriers_ev": {"electrons": 0.053, "holes": 1.892}, "r2scan_gap_at_one_k_point_ev": 1.867, "largest_force_left_ev_angstrom": 0.082, "structure_from_learned_potential": {"lattice_angstrom": [[9.228, 5.328, 0.0], [-9.228, 5.328, 0.0], [0.0, 0.0, 43.548]], "sites_fractional": [["Si", 0.0007, 0.5006, 0.6292], ["Si", 0.1631, 0.8356, 0.6307], ["Si", 0.0024, 0.0047, 0.6296], ["Si", 0.1684, 0.3395, 0.6291], ["Si", 0.3337, 0.6701, 0.6279], ["Si", 0.3329, 0.1718, 0.6306], ["Si", 0.4986, 0.5039, 0.6289], ["Si", 0.669, 0.836, 0.6299], ["Si", 0.5042, 0.0044, 0.6297], ["Si", 0.6625, 0.3337, 0.63], ["Si", 0.8338, 0.6702, 0.6297], ["Si", 0.8365, 0.1706, 0.628], ["C", 0.1658, 0.6703, 0.6152], ["C", 0.3337, 0.0034, 0.6168], ["C", 0.1678, 0.1708, 0.6154], ["C", 0.3335, 0.5029, 0.6139], ["C", 0.5023, 0.837, 0.6151], ["C", 0.4987, 0.3359, 0.6153], ["C", 0.6667, 0.6686, 0.6149], ["C", 0.8348, 0.0027, 0.615], ["C", 0.6692, 0.1714, 0.6146], ["C", 0.8318, 0.501, 0.6161], ["C", 0.999, 0.8367, 0.6148], ["C", 0.0018, 0.3356, 0.614], ["Si", 0.1663, 0.6675, 0.5718], ["Si", 0.3332, 0.0006, 0.5724], ["Si", 0.1669, 0.1673, 0.5718], ["Si", 0.3333, 0.5002, 0.5711], ["Si", 0.5007, 0.8341, 0.5717], ["Si", 0.4996, 0.3335, 0.5717], ["Si", 0.6667, 0.667, 0.5716], ["Si", 0.8336, 0.0002, 0.5716], ["Si", 0.6671, 0.1677, 0.5715], ["Si", 0.8328, 0.5, 0.5721], ["Si", 0.9997, 0.8339, 0.5717], ["Si", 0.0004, 0.3336, 0.5711], ["C", 0.1667, 0.5, 0.5571], ["C", 0.3333, 0.8333, 0.5571], ["C", 0.1667, 1.0, 0.5571], ["C", 0.3333, 0.3333, 0.5571], ["C", 0.5, 0.6667, 0.5571], ["C", 0.5, 0.1667, 0.5571], ["C", 0.6667, 0.5, 0.5571], ["C", 0.8333, 0.8333, 0.5571], ["C", 0.6667, 1.0, 0.5571], ["C", 0.8333, 0.3333, 0.5571], ["C", 0.0, 0.6667, 0.5571], ["C", 0.0, 0.1667, 0.5571], ["Si", 0.1667, 0.5, 0.5137], ["Si", 0.3333, 0.8333, 0.5137], ["Si", 0.1667, 1.0, 0.5137], ["Si", 0.3333, 0.3333, 0.5137], ["Si", 0.5, 0.6667, 0.5137], ["Si", 0.5, 0.1667, 0.5137], ["Si", 0.6667, 0.5, 0.5137], ["Si", 0.8333, 0.8333, 0.5137], ["Si", 0.6667, 1.0, 0.5137], ["Si", 0.8333, 0.3333, 0.5137], ["Si", 0.0, 0.6667, 0.5137], ["Si", 0.0, 0.1667, 0.5137], ["C", 0.1667, 0.6667, 0.4992], ["C", 0.3333, 0.0, 0.4992], ["C", 0.1667, 0.1667, 0.4992], ["C", 0.3333, 0.5, 0.4992], ["C", 0.5, 0.8333, 0.4992], ["C", 0.5, 0.3333, 0.4992], ["C", 0.6667, 0.6667, 0.4992], ["C", 0.8333, 0.0, 0.4992], ["C", 0.6667, 0.1667, 0.4992], ["C", 0.8333, 0.5, 0.4992], ["C", 0.0, 0.8333, 0.4992], ["C", 0.0, 0.3333, 0.4992], ["Si", 0.1667, 0.6667, 0.4558], ["Si", 0.3333, 0.0, 0.4558], ["Si", 0.1667, 0.1667, 0.4558], ["Si", 0.3333, 0.5, 0.4558], ["Si", 0.5, 0.8333, 0.4558], ["Si", 0.5, 0.3333, 0.4558], ["Si", 0.6667, 0.6667, 0.4558], ["Si", 0.8333, 0.0, 0.4558], ["Si", 0.6667, 0.1667, 0.4558], ["Si", 0.8333, 0.5, 0.4558], ["Si", 0.0, 0.8333, 0.4558], ["Si", 0.0, 0.3333, 0.4558], ["C", 1.0, 0.5, 0.4415], ["C", 0.1667, 0.8333, 0.4415], ["C", 0.0, 0.0, 0.4415], ["C", 0.1667, 0.3333, 0.4415], ["C", 0.3333, 0.6667, 0.4415], ["C", 0.3333, 0.1667, 0.4415], ["C", 0.5, 0.5, 0.4415], ["C", 0.6667, 0.8333, 0.4415], ["C", 0.5, 1.0, 0.4415], ["C", 0.6667, 0.3333, 0.4415], ["C", 0.8333, 0.6667, 0.4415], ["C", 0.8333, 0.1667, 0.4415], ["Si", 1.0, 0.5, 0.398], ["Si", 0.1667, 0.8333, 0.398], ["Si", 0.0, 0.0, 0.398], ["Si", 0.1667, 0.3333, 0.398], ["Si", 0.3333, 0.6667, 0.398], ["Si", 0.3333, 0.1667, 0.398], ["Si", 0.5, 0.5, 0.398], ["Si", 0.6667, 0.8333, 0.398], ["Si", 0.5, 1.0, 0.398], ["Si", 0.6667, 0.3333, 0.398], ["Si", 0.8333, 0.6667, 0.398], ["Si", 0.8333, 0.1667, 0.398], ["C", 0.1667, 0.6667, 0.3835], ["C", 0.3333, 0.0, 0.3835], ["C", 0.1667, 0.1667, 0.3835], ["C", 0.3333, 0.5, 0.3835], ["C", 0.5, 0.8333, 0.3835], ["C", 0.5, 0.3333, 0.3835], ["C", 0.6667, 0.6667, 0.3835], ["C", 0.8333, 0.0, 0.3835], ["C", 0.6667, 0.1667, 0.3835], ["C", 0.8333, 0.5, 0.3835], ["C", 0.0, 0.8333, 0.3835], ["C", 0.0, 0.3333, 0.3835], ["H", 0.1667, 0.6667, 0.359], ["H", 0.3333, 0.0, 0.359], ["H", 0.1667, 0.1667, 0.359], ["H", 0.3333, 0.5, 0.359], ["H", 0.5, 0.8333, 0.359], ["H", 0.5, 0.3333, 0.359], ["H", 0.6667, 0.6667, 0.359], ["H", 0.8333, 0.0, 0.359], ["H", 0.6667, 0.1667, 0.359], ["H", 0.8333, 0.5, 0.359], ["H", 0.0, 0.8333, 0.359], ["H", 0.0, 0.3333, 0.359], ["Si", 0.9983, 0.499, 0.9988], ["Si", 0.1644, 0.8351, 0.0001], ["Si", 0.9963, 0.002, 0.0007], ["Si", 0.163, 0.3285, 0.0003], ["Si", 0.3317, 0.6653, 0.0007], ["Si", 0.3291, 0.166, 0.9999], ["Si", 0.5012, 0.4987, 0.0003], ["Si", 0.661, 0.8313, 0.999], ["Si", 0.4954, 0.9945, 0.0001], ["Si", 0.6632, 0.3289, 0.0004], ["Si", 0.8315, 0.6635, 0.9997], ["Si", 0.8251, 0.1651, 0.9985], ["C", 0.1642, 0.6665, 0.0137], ["C", 0.3317, 0.0003, 0.0145], ["C", 0.1637, 0.165, 0.0151], ["C", 0.3303, 0.497, 0.0143], ["C", 0.4969, 0.8305, 0.015], ["C", 0.4976, 0.3307, 0.0144], ["C", 0.6662, 0.6672, 0.014], ["C", 0.8285, 0.9998, 0.0136], ["C", 0.6618, 0.1625, 0.0146], ["C", 0.8312, 0.4969, 0.0141], ["C", 0.9972, 0.834, 0.0143], ["C", 0.9959, 0.3306, 0.013], ["Si", 0.1661, 0.6666, 0.0575], ["Si", 0.3332, 0.0002, 0.0578], ["Si", 0.1663, 0.1664, 0.0581], ["Si", 0.3328, 0.4994, 0.0577], ["Si", 0.4997, 0.8329, 0.058], ["Si", 0.4996, 0.3327, 0.0577], ["Si", 0.6668, 0.6672, 0.0575], ["Si", 0.8322, 0.0, 0.0574], ["Si", 0.666, 0.1658, 0.0578], ["Si", 0.8331, 0.4995, 0.0576], ["Si", 0.9995, 0.8336, 0.0577], ["Si", 0.9989, 0.3327, 0.0572], ["C", 0.1667, 0.5, 0.0721], ["C", 0.3333, 0.8333, 0.0721], ["C", 0.1667, 1.0, 0.0721], ["C", 0.3333, 0.3333, 0.0721], ["C", 0.5, 0.6667, 0.0721], ["C", 0.5, 0.1667, 0.0721], ["C", 0.6667, 0.5, 0.0721], ["C", 0.8333, 0.8333, 0.0721], ["C", 0.6667, 1.0, 0.0721], ["C", 0.8333, 0.3333, 0.0721], ["C", 0.0, 0.6667, 0.0721], ["C", 0.0, 0.1667, 0.0721], ["Si", 0.1667, 0.5, 0.1156], ["Si", 0.3333, 0.8333, 0.1156], ["Si", 0.1667, 1.0, 0.1156], ["Si", 0.3333, 0.3333, 0.1156], ["Si", 0.5, 0.6667, 0.1156], ["Si", 0.5, 0.1667, 0.1156], ["Si", 0.6667, 0.5, 0.1156], ["Si", 0.8333, 0.8333, 0.1156], ["Si", 0.6667, 1.0, 0.1156], ["Si", 0.8333, 0.3333, 0.1156], ["Si", 0.0, 0.6667, 0.1156], ["Si", 0.0, 0.1667, 0.1156], ["C", 0.1667, 0.6667, 0.1301], ["C", 0.3333, 0.0, 0.1301], ["C", 0.1667, 0.1667, 0.1301], ["C", 0.3333, 0.5, 0.1301], ["C", 0.5, 0.8333, 0.1301], ["C", 0.5, 0.3333, 0.1301], ["C", 0.6667, 0.6667, 0.1301], ["C", 0.8333, 0.0, 0.1301], ["C", 0.6667, 0.1667, 0.1301], ["C", 0.8333, 0.5, 0.1301], ["C", 0.0, 0.8333, 0.1301], ["C", 0.0, 0.3333, 0.1301], ["Si", 0.1667, 0.6667, 0.1735], ["Si", 0.3333, 0.0, 0.1735], ["Si", 0.1667, 0.1667, 0.1735], ["Si", 0.3333, 0.5, 0.1735], ["Si", 0.5, 0.8333, 0.1735], ["Si", 0.5, 0.3333, 0.1735], ["Si", 0.6667, 0.6667, 0.1735], ["Si", 0.8333, 0.0, 0.1735], ["Si", 0.6667, 0.1667, 0.1735], ["Si", 0.8333, 0.5, 0.1735], ["Si", 0.0, 0.8333, 0.1735], ["Si", 0.0, 0.3333, 0.1735], ["C", 1.0, 0.5, 0.1878], ["C", 0.1667, 0.8333, 0.1878], ["C", 0.0, 0.0, 0.1878], ["C", 0.1667, 0.3333, 0.1878], ["C", 0.3333, 0.6667, 0.1878], ["C", 0.3333, 0.1667, 0.1878], ["C", 0.5, 0.5, 0.1878], ["C", 0.6667, 0.8333, 0.1878], ["C", 0.5, 1.0, 0.1878], ["C", 0.6667, 0.3333, 0.1878], ["C", 0.8333, 0.6667, 0.1878], ["C", 0.8333, 0.1667, 0.1878], ["Si", 1.0, 0.5, 0.2313], ["Si", 0.1667, 0.8333, 0.2313], ["Si", 0.0, 0.0, 0.2313], ["Si", 0.1667, 0.3333, 0.2313], ["Si", 0.3333, 0.6667, 0.2313], ["Si", 0.3333, 0.1667, 0.2313], ["Si", 0.5, 0.5, 0.2313], ["Si", 0.6667, 0.8333, 0.2313], ["Si", 0.5, 1.0, 0.2313], ["Si", 0.6667, 0.3333, 0.2313], ["Si", 0.8333, 0.6667, 0.2313], ["Si", 0.8333, 0.1667, 0.2313], ["C", 0.1667, 0.6667, 0.2458], ["C", 0.3333, 0.0, 0.2458], ["C", 0.1667, 0.1667, 0.2458], ["C", 0.3333, 0.5, 0.2458], ["C", 0.5, 0.8333, 0.2458], ["C", 0.5, 0.3333, 0.2458], ["C", 0.6667, 0.6667, 0.2458], ["C", 0.8333, 0.0, 0.2458], ["C", 0.6667, 0.1667, 0.2458], ["C", 0.8333, 0.5, 0.2458], ["C", 0.0, 0.8333, 0.2458], ["C", 0.0, 0.3333, 0.2458], ["H", 0.1667, 0.6667, 0.2703], ["H", 0.3333, 0.0, 0.2703], ["H", 0.1667, 0.1667, 0.2703], ["H", 0.3333, 0.5, 0.2703], ["H", 0.5, 0.8333, 0.2703], ["H", 0.5, 0.3333, 0.2703], ["H", 0.6667, 0.6667, 0.2703], ["H", 0.8333, 0.0, 0.2703], ["H", 0.6667, 0.1667, 0.2703], ["H", 0.8333, 0.5, 0.2703], ["H", 0.0, 0.8333, 0.2703], ["H", 0.0, 0.3333, 0.2703], ["Ti", 0.9202, 0.1098, 0.8682], ["Sc", 0.6762, 0.0751, 0.8072], ["O", 0.5564, 0.1741, 0.7208], ["O", 0.0141, 0.9634, 0.7889], ["O", 0.5955, 0.8908, 0.7709], ["O", 0.0054, 0.138, 0.9093], ["O", 0.0887, 0.1429, 0.8484], ["O", 0.3358, 0.662, 0.665], ["O", 0.9936, 0.0125, 0.9624], ["O", 0.3068, 0.0792, 0.8142], ["O", 0.8775, 0.1999, 0.8377], ["Sc", 0.8398, 0.3444, 0.8638], ["O", 0.1864, 0.0307, 0.9099], ["Ti", 0.9987, 0.8124, 0.6968], ["O", 0.8028, 0.1805, 0.8952], ["O", 0.195, 0.7303, 0.832], ["Sc", 0.3464, 0.4886, 0.9412], ["O", 0.7283, 0.3012, 0.7941], ["O", 0.0065, 0.6943, 0.7229], ["O", 0.6811, 0.0278, 0.7172], ["O", 0.5034, 0.4964, 0.9634], ["O", 0.8083, 0.6257, 0.7852], ["Ti", 0.3347, 0.9137, 0.8166], ["O", 0.5232, 0.142, 0.9113], ["O", 0.8304, 0.8212, 0.7153], ["O", 0.1151, 0.38, 0.7993], ["O", 0.452, 0.5481, 0.7728], ["Sc", 0.0368, 0.1565, 0.8015], ["O", 0.8419, 0.3251, 0.7135], ["O", 0.4397, 0.6373, 0.9083], ["Sc", 0.9811, 0.7708, 0.8041], ["O", 0.4842, 0.9792, 0.9625], ["O", 0.3738, 0.8296, 0.7355], ["O", 0.53, 0.3513, 0.7763], ["O", 0.0618, 0.525, 0.8911], ["O", 0.1723, 0.3512, 0.667], ["O", 0.3431, 0.1816, 0.7304], ["O", 0.34, 0.6617, 0.9629], ["Ti", 0.6969, 0.2294, 0.9299], ["Ti", 0.4892, 0.2969, 0.7011], ["Sc", 0.8038, 0.0005, 0.9323], ["O", 0.8348, 0.6762, 0.6675], ["O", 0.3346, 0.8358, 0.9094], ["Ti", 0.5274, 0.9965, 0.7448], ["O", 0.0116, 0.0157, 0.6678], ["Sc", 0.7487, 0.4633, 0.76], ["O", 0.1771, 0.8379, 0.7798], ["O", 0.6854, 0.8376, 0.6672], ["O", 0.8396, 0.8476, 0.9107], ["O", 0.6302, 0.1968, 0.8475], ["Sc", 0.1989, 0.0315, 0.7655], ["Ti", 0.9259, 0.3569, 0.7932], ["O", 0.8057, 0.1609, 0.9603], ["Ti", 0.3291, 0.5372, 0.6941], ["Sc", 0.3376, 0.0058, 0.9363], ["O", 0.0004, 0.7132, 0.9081], ["Sc", 0.6617, 0.658, 0.6956], ["O", 0.3307, 0.1891, 0.669], ["O", 0.3171, 0.5413, 0.8457], ["O", 0.4864, 0.663, 0.7178], ["O", 0.1644, 0.8491, 0.9626], ["Ti", 0.8176, 0.7756, 0.8715], ["O", 0.6156, 0.4653, 0.7206], ["O", 0.6376, 0.3137, 0.6681], ["Sc", 0.9817, 0.8347, 0.9396], ["O", 0.2897, 0.6626, 0.7832], ["Ti", 0.4556, 0.7097, 0.7597], ["O", 0.1074, 0.9902, 0.7202], ["Ti", 0.1982, 0.5536, 0.8202], ["O", 0.7829, 0.4038, 0.9075], ["O", 0.8008, 0.9281, 0.8545], ["O", 0.3128, 0.1587, 0.9621], ["O", 0.6167, 0.9317, 0.9077], ["O", 0.3018, 0.3318, 0.9073], ["Sc", 0.1505, 0.6724, 0.7479], ["O", 0.4295, 0.3156, 0.8502], ["O", 0.9692, 0.497, 0.7653], ["O", 0.5311, 0.0233, 0.6663], ["O", 0.0006, 0.4824, 0.666], ["O", 0.3171, 0.9649, 0.8613], ["Ti", 0.1756, 0.1681, 0.7007], ["O", 0.6628, 0.3127, 0.9631], ["Sc", 0.5287, 0.0136, 0.8753], ["Ti", 0.9636, 0.538, 0.9224], ["O", 0.0226, 0.1923, 0.7129], ["O", 0.9772, 0.7853, 0.8513], ["O", 0.2244, 0.2344, 0.7762], ["O", 0.9804, 0.4753, 0.8298], ["O", 0.8428, 0.1738, 0.6664], ["Ti", 0.6777, 0.1673, 0.6913], ["O", 0.6512, 0.8409, 0.9615], ["O", 0.4944, 0.5078, 0.6667], ["O", 0.6539, 0.6137, 0.8661], ["O", 0.0038, 0.4979, 0.9612], ["O", 0.1689, 0.3181, 0.9623], ["Ti", 0.4655, 0.7964, 0.9297], ["O", 0.4888, 0.0511, 0.7836], ["O", 0.5008, 0.9181, 0.8325], ["O", 0.8645, 0.1578, 0.7815], ["O", 0.3296, 0.3717, 0.7132], ["Sc", 0.8388, 0.9961, 0.698], ["Ti", 0.3871, 0.3666, 0.7575], ["Sc", 0.1531, 0.7571, 0.8756], ["O", 0.8454, 0.6639, 0.9627], ["Sc", 0.4407, 0.4938, 0.8711], ["O", 0.1708, 0.5147, 0.7173], ["Ti", 0.1692, 0.1781, 0.9301], ["Sc", 0.5214, 0.2545, 0.8155], ["O", 0.1408, 0.8332, 0.6676], ["Ti", 0.0051, 0.3621, 0.6962], ["Sc", 0.2621, 0.1262, 0.8606]]}, "structure_after_r2scan": {"lattice_angstrom": [[9.228, 5.328, 0.0], [-9.228, 5.328, 0.0], [0.0, 0.0, 43.548]], "sites_fractional": [["Si", 0.002, 0.4996, 0.6293], ["Si", 0.1645, 0.8346, 0.6306], ["Si", 0.0037, 0.0038, 0.6295], ["Si", 0.1696, 0.3384, 0.629], ["Si", 0.3348, 0.6692, 0.628], ["Si", 0.3342, 0.1708, 0.6304], ["Si", 0.4998, 0.5031, 0.6289], ["Si", 0.67, 0.835, 0.6299], ["Si", 0.5052, 0.0032, 0.6295], ["Si", 0.6638, 0.3327, 0.6298], ["Si", 0.8356, 0.6691, 0.6297], ["Si", 0.8375, 0.1697, 0.6279], ["C", 0.1669, 0.6693, 0.6153], ["C", 0.3349, 0.0025, 0.6169], ["C", 0.169, 0.1701, 0.6154], ["C", 0.3346, 0.5023, 0.614], ["C", 0.5031, 0.8359, 0.6152], ["C", 0.4999, 0.3354, 0.6154], ["C", 0.6681, 0.6678, 0.6151], ["C", 0.8358, 0.002, 0.6151], ["C", 0.6701, 0.1705, 0.6145], ["C", 0.8333, 0.5002, 0.6162], ["C", 0.0004, 0.8359, 0.6149], ["C", 0.0027, 0.3348, 0.6141], ["Si", 0.1664, 0.6672, 0.5718], ["Si", 0.3333, 0.0003, 0.5724], ["Si", 0.1671, 0.1672, 0.5717], ["Si", 0.3334, 0.5001, 0.5712], ["Si", 0.5008, 0.8338, 0.5717], ["Si", 0.4998, 0.3335, 0.5717], ["Si", 0.6669, 0.6668, 0.5717], ["Si", 0.8337, 1.0, 0.5716], ["Si", 0.6674, 0.1676, 0.5714], ["Si", 0.833, 0.4997, 0.572], ["Si", 0.9998, 0.8337, 0.5717], ["Si", 0.0005, 0.3334, 0.5712], ["C", 0.1667, 0.5, 0.5571], ["C", 0.3333, 0.8333, 0.5571], ["C", 0.1667, 1.0, 0.5571], ["C", 0.3333, 0.3333, 0.5571], ["C", 0.5, 0.6667, 0.5571], ["C", 0.5, 0.1667, 0.5571], ["C", 0.6667, 0.5, 0.5571], ["C", 0.8333, 0.8333, 0.5571], ["C", 0.6667, 1.0, 0.5571], ["C", 0.8333, 0.3333, 0.5571], ["C", 0.0, 0.6667, 0.5571], ["C", 0.0, 0.1667, 0.5571], ["Si", 0.1667, 0.5, 0.5137], ["Si", 0.3333, 0.8333, 0.5137], ["Si", 0.1667, 1.0, 0.5137], ["Si", 0.3333, 0.3333, 0.5137], ["Si", 0.5, 0.6667, 0.5137], ["Si", 0.5, 0.1667, 0.5137], ["Si", 0.6667, 0.5, 0.5137], ["Si", 0.8333, 0.8333, 0.5137], ["Si", 0.6667, 1.0, 0.5137], ["Si", 0.8333, 0.3333, 0.5137], ["Si", 0.0, 0.6667, 0.5137], ["Si", 0.0, 0.1667, 0.5137], ["C", 0.1667, 0.6667, 0.4992], ["C", 0.3333, 0.0, 0.4992], ["C", 0.1667, 0.1667, 0.4992], ["C", 0.3333, 0.5, 0.4992], ["C", 0.5, 0.8333, 0.4992], ["C", 0.5, 0.3333, 0.4992], ["C", 0.6667, 0.6667, 0.4992], ["C", 0.8333, 0.0, 0.4992], ["C", 0.6667, 0.1667, 0.4992], ["C", 0.8333, 0.5, 0.4992], ["C", 0.0, 0.8333, 0.4992], ["C", 0.0, 0.3333, 0.4992], ["Si", 0.1667, 0.6667, 0.4558], ["Si", 0.3333, 0.0, 0.4558], ["Si", 0.1667, 0.1667, 0.4558], ["Si", 0.3333, 0.5, 0.4558], ["Si", 0.5, 0.8333, 0.4558], ["Si", 0.5, 0.3333, 0.4558], ["Si", 0.6667, 0.6667, 0.4558], ["Si", 0.8333, 0.0, 0.4558], ["Si", 0.6667, 0.1667, 0.4558], ["Si", 0.8333, 0.5, 0.4558], ["Si", 0.0, 0.8333, 0.4558], ["Si", 0.0, 0.3333, 0.4558], ["C", 1.0, 0.5, 0.4415], ["C", 0.1667, 0.8333, 0.4415], ["C", 0.0, 0.0, 0.4415], ["C", 0.1667, 0.3333, 0.4415], ["C", 0.3333, 0.6667, 0.4415], ["C", 0.3333, 0.1667, 0.4415], ["C", 0.5, 0.5, 0.4415], ["C", 0.6667, 0.8333, 0.4415], ["C", 0.5, 1.0, 0.4415], ["C", 0.6667, 0.3333, 0.4415], ["C", 0.8333, 0.6667, 0.4415], ["C", 0.8333, 0.1667, 0.4415], ["Si", 1.0, 0.5, 0.398], ["Si", 0.1667, 0.8333, 0.398], ["Si", 0.0, 0.0, 0.398], ["Si", 0.1667, 0.3333, 0.398], ["Si", 0.3333, 0.6667, 0.398], ["Si", 0.3333, 0.1667, 0.398], ["Si", 0.5, 0.5, 0.398], ["Si", 0.6667, 0.8333, 0.398], ["Si", 0.5, 1.0, 0.398], ["Si", 0.6667, 0.3333, 0.398], ["Si", 0.8333, 0.6667, 0.398], ["Si", 0.8333, 0.1667, 0.398], ["C", 0.1667, 0.6667, 0.3835], ["C", 0.3333, 0.0, 0.3835], ["C", 0.1667, 0.1667, 0.3835], ["C", 0.3333, 0.5, 0.3835], ["C", 0.5, 0.8333, 0.3835], ["C", 0.5, 0.3333, 0.3835], ["C", 0.6667, 0.6667, 0.3835], ["C", 0.8333, 0.0, 0.3835], ["C", 0.6667, 0.1667, 0.3835], ["C", 0.8333, 0.5, 0.3835], ["C", 0.0, 0.8333, 0.3835], ["C", 0.0, 0.3333, 0.3835], ["H", 0.1667, 0.6667, 0.359], ["H", 0.3333, 0.0, 0.359], ["H", 0.1667, 0.1667, 0.359], ["H", 0.3333, 0.5, 0.359], ["H", 0.5, 0.8333, 0.359], ["H", 0.5, 0.3333, 0.359], ["H", 0.6667, 0.6667, 0.359], ["H", 0.8333, 0.0, 0.359], ["H", 0.6667, 0.1667, 0.359], ["H", 0.8333, 0.5, 0.359], ["H", 0.0, 0.8333, 0.359], ["H", 0.0, 0.3333, 0.359], ["Si", 0.9994, 0.4981, 0.9993], ["Si", 0.1661, 0.8337, 0.0001], ["Si", 0.9975, 0.0001, 0.0006], ["Si", 0.1636, 0.327, 0.0001], ["Si", 0.3324, 0.6641, 0.0008], ["Si", 0.33, 0.1646, 0.9999], ["Si", 0.501, 0.4975, 0.0001], ["Si", 0.6617, 0.83, 0.9992], ["Si", 0.4969, 0.9938, 0.0004], ["Si", 0.6646, 0.3288, 0.0001], ["Si", 0.8317, 0.6625, 0.0], ["Si", 0.8268, 0.1643, 0.9985], ["C", 0.1653, 0.6656, 0.0137], ["C", 0.3327, 0.9993, 0.0144], ["C", 0.1645, 0.1637, 0.0149], ["C", 0.3306, 0.4959, 0.0142], ["C", 0.4977, 0.8296, 0.0151], ["C", 0.4986, 0.33, 0.0141], ["C", 0.6662, 0.6658, 0.014], ["C", 0.8298, 0.9988, 0.0133], ["C", 0.6633, 0.1624, 0.0144], ["C", 0.8319, 0.4961, 0.0141], ["C", 0.9985, 0.8328, 0.0143], ["C", 0.997, 0.3296, 0.0131], ["Si", 0.1663, 0.6665, 0.0575], ["Si", 0.3333, 0.0001, 0.0577], ["Si", 0.1664, 0.1661, 0.058], ["Si", 0.3327, 0.4991, 0.0577], ["Si", 0.4997, 0.8326, 0.058], ["Si", 0.4998, 0.3325, 0.0576], ["Si", 0.6666, 0.6668, 0.0575], ["Si", 0.8324, 0.9998, 0.0573], ["Si", 0.6661, 0.1658, 0.0577], ["Si", 0.833, 0.4991, 0.0576], ["Si", 0.9998, 0.8335, 0.0577], ["Si", 0.9991, 0.3323, 0.0572], ["C", 0.1667, 0.5, 0.0721], ["C", 0.3333, 0.8333, 0.0721], ["C", 0.1667, 1.0, 0.0721], ["C", 0.3333, 0.3333, 0.0721], ["C", 0.5, 0.6667, 0.0721], ["C", 0.5, 0.1667, 0.0721], ["C", 0.6667, 0.5, 0.0721], ["C", 0.8333, 0.8333, 0.0721], ["C", 0.6667, 1.0, 0.0721], ["C", 0.8333, 0.3333, 0.0721], ["C", 0.0, 0.6667, 0.0721], ["C", 0.0, 0.1667, 0.0721], ["Si", 0.1667, 0.5, 0.1156], ["Si", 0.3333, 0.8333, 0.1156], ["Si", 0.1667, 1.0, 0.1156], ["Si", 0.3333, 0.3333, 0.1156], ["Si", 0.5, 0.6667, 0.1156], ["Si", 0.5, 0.1667, 0.1156], ["Si", 0.6667, 0.5, 0.1156], ["Si", 0.8333, 0.8333, 0.1156], ["Si", 0.6667, 1.0, 0.1156], ["Si", 0.8333, 0.3333, 0.1156], ["Si", 0.0, 0.6667, 0.1156], ["Si", 0.0, 0.1667, 0.1156], ["C", 0.1667, 0.6667, 0.1301], ["C", 0.3333, 0.0, 0.1301], ["C", 0.1667, 0.1667, 0.1301], ["C", 0.3333, 0.5, 0.1301], ["C", 0.5, 0.8333, 0.1301], ["C", 0.5, 0.3333, 0.1301], ["C", 0.6667, 0.6667, 0.1301], ["C", 0.8333, 0.0, 0.1301], ["C", 0.6667, 0.1667, 0.1301], ["C", 0.8333, 0.5, 0.1301], ["C", 0.0, 0.8333, 0.1301], ["C", 0.0, 0.3333, 0.1301], ["Si", 0.1667, 0.6667, 0.1735], ["Si", 0.3333, 0.0, 0.1735], ["Si", 0.1667, 0.1667, 0.1735], ["Si", 0.3333, 0.5, 0.1735], ["Si", 0.5, 0.8333, 0.1735], ["Si", 0.5, 0.3333, 0.1735], ["Si", 0.6667, 0.6667, 0.1735], ["Si", 0.8333, 0.0, 0.1735], ["Si", 0.6667, 0.1667, 0.1735], ["Si", 0.8333, 0.5, 0.1735], ["Si", 0.0, 0.8333, 0.1735], ["Si", 0.0, 0.3333, 0.1735], ["C", 1.0, 0.5, 0.1878], ["C", 0.1667, 0.8333, 0.1878], ["C", 0.0, 0.0, 0.1878], ["C", 0.1667, 0.3333, 0.1878], ["C", 0.3333, 0.6667, 0.1878], ["C", 0.3333, 0.1667, 0.1878], ["C", 0.5, 0.5, 0.1878], ["C", 0.6667, 0.8333, 0.1878], ["C", 0.5, 1.0, 0.1878], ["C", 0.6667, 0.3333, 0.1878], ["C", 0.8333, 0.6667, 0.1878], ["C", 0.8333, 0.1667, 0.1878], ["Si", 1.0, 0.5, 0.2313], ["Si", 0.1667, 0.8333, 0.2313], ["Si", 0.0, 0.0, 0.2313], ["Si", 0.1667, 0.3333, 0.2313], ["Si", 0.3333, 0.6667, 0.2313], ["Si", 0.3333, 0.1667, 0.2313], ["Si", 0.5, 0.5, 0.2313], ["Si", 0.6667, 0.8333, 0.2313], ["Si", 0.5, 1.0, 0.2313], ["Si", 0.6667, 0.3333, 0.2313], ["Si", 0.8333, 0.6667, 0.2313], ["Si", 0.8333, 0.1667, 0.2313], ["C", 0.1667, 0.6667, 0.2458], ["C", 0.3333, 0.0, 0.2458], ["C", 0.1667, 0.1667, 0.2458], ["C", 0.3333, 0.5, 0.2458], ["C", 0.5, 0.8333, 0.2458], ["C", 0.5, 0.3333, 0.2458], ["C", 0.6667, 0.6667, 0.2458], ["C", 0.8333, 0.0, 0.2458], ["C", 0.6667, 0.1667, 0.2458], ["C", 0.8333, 0.5, 0.2458], ["C", 0.0, 0.8333, 0.2458], ["C", 0.0, 0.3333, 0.2458], ["H", 0.1667, 0.6667, 0.2703], ["H", 0.3333, 0.0, 0.2703], ["H", 0.1667, 0.1667, 0.2703], ["H", 0.3333, 0.5, 0.2703], ["H", 0.5, 0.8333, 0.2703], ["H", 0.5, 0.3333, 0.2703], ["H", 0.6667, 0.6667, 0.2703], ["H", 0.8333, 0.0, 0.2703], ["H", 0.6667, 0.1667, 0.2703], ["H", 0.8333, 0.5, 0.2703], ["H", 0.0, 0.8333, 0.2703], ["H", 0.0, 0.3333, 0.2703], ["Ti", 0.9227, 0.1011, 0.8678], ["Sc", 0.6793, 0.0666, 0.8065], ["O", 0.557, 0.1694, 0.7207], ["O", 0.0178, 0.9598, 0.7885], ["O", 0.5998, 0.8865, 0.7707], ["O", 0.0103, 0.1305, 0.9086], ["O", 0.0926, 0.1385, 0.8475], ["O", 0.3374, 0.6607, 0.6652], ["O", 0.9962, 0.0076, 0.962], ["O", 0.3097, 0.0717, 0.8137], ["O", 0.8756, 0.1852, 0.8359], ["Sc", 0.8286, 0.3237, 0.8618], ["O", 0.1954, 0.0291, 0.9091], ["Ti", 0.0032, 0.8108, 0.6966], ["O", 0.8094, 0.1716, 0.8934], ["O", 0.1984, 0.7232, 0.8325], ["Sc", 0.3431, 0.4868, 0.9409], ["O", 0.7349, 0.3019, 0.796], ["O", 0.0102, 0.6922, 0.7231], ["O", 0.6837, 0.0249, 0.717], ["O", 0.4993, 0.4943, 0.9632], ["O", 0.8112, 0.6214, 0.7854], ["Ti", 0.3375, 0.9052, 0.8166], ["O", 0.5339, 0.1411, 0.9108], ["O", 0.8344, 0.8203, 0.715], ["O", 0.1191, 0.3747, 0.7993], ["O", 0.4581, 0.5449, 0.7732], ["Sc", 0.0389, 0.152, 0.8012], ["O", 0.8435, 0.3228, 0.7139], ["O", 0.4469, 0.6367, 0.9087], ["Sc", 0.984, 0.7679, 0.8041], ["O", 0.4888, 0.9795, 0.9627], ["O", 0.377, 0.8257, 0.7357], ["O", 0.5358, 0.3471, 0.7759], ["O", 0.1056, 0.5457, 0.8947], ["O", 0.1749, 0.3489, 0.6671], ["O", 0.3477, 0.1803, 0.7307], ["O", 0.3414, 0.6612, 0.9628], ["Ti", 0.7053, 0.2305, 0.9303], ["Ti", 0.4925, 0.2955, 0.701], ["Sc", 0.8103, 0.9967, 0.9324], ["O", 0.8374, 0.675, 0.6675], ["O", 0.3474, 0.8413, 0.9091], ["Ti", 0.5312, 0.993, 0.7444], ["O", 0.0135, 0.0139, 0.6677], ["Sc", 0.7549, 0.4606, 0.7601], ["O", 0.1799, 0.833, 0.7798], ["O", 0.6871, 0.8362, 0.6673], ["O", 0.8432, 0.841, 0.9111], ["O", 0.6261, 0.1826, 0.847], ["Sc", 0.2028, 0.0271, 0.7652], ["Ti", 0.9299, 0.3521, 0.7936], ["O", 0.8094, 0.1593, 0.9599], ["Ti", 0.3319, 0.5351, 0.6937], ["Sc", 0.3455, 0.0063, 0.9364], ["O", 0.0004, 0.7051, 0.9074], ["Sc", 0.6655, 0.6574, 0.6954], ["O", 0.3327, 0.1872, 0.6689], ["O", 0.3239, 0.5342, 0.8457], ["O", 0.4883, 0.6588, 0.7181], ["O", 0.1688, 0.8465, 0.9623], ["Ti", 0.824, 0.768, 0.8723], ["O", 0.6212, 0.463, 0.7203], ["O", 0.6407, 0.312, 0.6681], ["Sc", 0.9844, 0.827, 0.9399], ["O", 0.2936, 0.658, 0.7835], ["Ti", 0.4587, 0.7044, 0.76], ["O", 0.1136, 0.9886, 0.7197], ["Ti", 0.2026, 0.5467, 0.8209], ["O", 0.8036, 0.3988, 0.906], ["O", 0.8054, 0.9181, 0.8549], ["O", 0.3146, 0.1555, 0.962], ["O", 0.6244, 0.9282, 0.9078], ["O", 0.305, 0.3301, 0.9075], ["Sc", 0.1534, 0.6679, 0.7478], ["O", 0.4319, 0.3072, 0.8504], ["O", 0.9744, 0.4957, 0.7663], ["O", 0.5335, 0.0213, 0.6663], ["O", 0.0033, 0.4814, 0.6662], ["O", 0.3229, 0.9591, 0.8606], ["Ti", 0.1797, 0.1676, 0.7003], ["O", 0.6665, 0.3134, 0.9625], ["Sc", 0.5289, 0.0014, 0.8757], ["Ti", 0.982, 0.5365, 0.922], ["O", 0.0264, 0.1906, 0.7127], ["O", 0.9863, 0.786, 0.8514], ["O", 0.2309, 0.2297, 0.7771], ["O", 0.9866, 0.4646, 0.8318], ["O", 0.8452, 0.1738, 0.6665], ["Ti", 0.6783, 0.1644, 0.6909], ["O", 0.6532, 0.8391, 0.9615], ["O", 0.4951, 0.5067, 0.6669], ["O", 0.6607, 0.6039, 0.8668], ["O", 0.0067, 0.4963, 0.9618], ["O", 0.1692, 0.3142, 0.962], ["Ti", 0.474, 0.7948, 0.9304], ["O", 0.4961, 0.0502, 0.7834], ["O", 0.5035, 0.9084, 0.8318], ["O", 0.8678, 0.1566, 0.7802], ["O", 0.333, 0.3685, 0.7134], ["Sc", 0.8421, 0.9944, 0.6975], ["Ti", 0.3914, 0.3627, 0.7578], ["Sc", 0.1623, 0.7559, 0.8766], ["O", 0.844, 0.6636, 0.9631], ["Sc", 0.4467, 0.4866, 0.8719], ["O", 0.1736, 0.5106, 0.7174], ["Ti", 0.1746, 0.1743, 0.9302], ["Sc", 0.5226, 0.2473, 0.8151], ["O", 0.1435, 0.8321, 0.6676], ["Ti", 0.0061, 0.3601, 0.696], ["Sc", 0.263, 0.1176, 0.86]]}, "definitions": "The barrier for holes is the channel's valence edge less the insulator's, and that for electrons is the insulator's conduction edge less the channel's. By our own rule, the glass's valence edge passes over one filled level for every 20 anions, which in oxides usually puts it 0.2 to 0.7 eV under the highest, and with nitrogen can put it further. Its conduction edge passes over up to as many empty levels that are spread over fewer than ten atoms.", "run_times": ["r²SCAN and HSE06 on the channel's crystal (8 atoms): 8 s on 16 vCPUs (Intel Xeon).", "melt, quench and vibrations of the glass with PET-MAD, 6 runs (110 atoms): 2,311 to 3,301 s each on 4 vCPUs (AMD EPYC).", "r²SCAN relaxation of the glass in the DFT code, 6 runs (110 atoms): 186 to 826 s each on 16 vCPUs (AMD EPYC, Intel Xeon).", "levels of the glass in the DFT code, once with HSE06 and twice with dielectric-dependent PBE0, 6 runs (110 atoms): 238 to 871 s each on 16 vCPUs (AMD EPYC, Intel Xeon).", "melt and quench of the insulator on the channel with PET-MAD, 10 runs (279 atoms): 849 to 1,661 s each on 16 vCPUs (AMD EPYC, Intel Xeon).", "r²SCAN relaxation of the stack in the DFT code, 10 runs (375 atoms): 186 to 400 s each on 16 vCPUs (AMD EPYC, Intel Xeon)."]}